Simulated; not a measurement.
{"material": "amorphous SiO₂/largely crystalline HfO₂ with an oxide layer of 75% Rb and 25% Ga", "family": "dipole layers between amorphous silica and largely crystalline hafnia", "design": {"dopant": "Ga", "codopant": "Rb", "share": 75}, "added_cations_1e14_per_cm2": {"Ga": 1.81, "Rb": 5.44}, "method": "Learned potentials made this structure. NEP89 quenched the two films, and PET-MAD relaxed them, and then, with every mass set to 25 u, melted the middle of the stack at 5000 K, held it at 3200 K for 4.5 ps, cooled it to 1400 K in 9 ps and then to 100 K, and relaxed it. r²SCAN at 500 eV (PAW, Γ point, dipole correction) then relaxed it for up to 12 steps, towards 0.12 eV/Å. Atoms tagged 0 stayed where the potentials put them, and those tagged 2 moved as one body. The undoped stacks' and crystalline oxides' values were calculated beforehand in the DFT code, with the same PAW files. A threshold shift is the vacuum step of a blank, which is the same stack with a layer of HfO₂, less this stack's.", "check_against_measurements": "This method missed its check: for six elements, differences between mean shifts were 0.32 V off, where 0.25 was allowed and predicting no change gives 0.44. That supports a large change's direction, and not its size. The other quantities are unchecked. No measured shift was compared for Ga. No measured shift was compared for Rb.", "limits": "There is no silicon channel, gate metal or fixed charge, and the layer was put at the interface by hand. The potentials have no explicit long-range electrostatics. PET-MAD's energies favour large dipoles more than r²SCAN's do, so it probably exaggerates differences between layers. The slab's free faces can set its gap. The melt's height is fixed by an assumed volume for each oxide, which the added thickness mostly repeats.", "note": "This is one small glass. Its step scatters from glass to glass by 0.6 to 1.2 V, depending on the layer, so only the mean of many is a prediction. A state's shares are as the DFT code divides it among the atoms, and another division would give other shares.", "zero_of_the_shifts": "The blank only adds HfO₂ to HfO₂, which should shift nothing, yet its vacuum step lies 0.26 ± 0.05 V from that of the stack with no layer, for an unknown cause. So the zero of these shifts is unsure by about that much, and those from the blank were mostly more negative than the measured ones.", "threshold_shift_of_all_cells_V": {"mean": -1.394, "standard_error": 0.114, "cells": 125, "mean_from_the_stack_with_no_layer": -1.127}, "r2SCAN": {"vacuum_step_hafnia_less_silica_eV": -1.207, "slab_gap_eV": 3.258, "highest_filled_state_shares": {"Si": 0.0, "O": 0.91, "Hf": 0.0, "Rb": 0.04, "Ga": 0.04}, "lowest_empty_state_shares": {"Si": 0.0, "O": 0.4, "Hf": 0.59, "Rb": 0.0, "Ga": 0.0}, "threshold_shift_V": -0.319, "largest_force_left_eV_per_angstrom": 0.957, "dopants": {"Ga": {"effective_coordination_number": 3.84, "oxygen_bond_angstrom": 1.869, "share_of_its_oxygens_on_Si": 0.0, "share_of_its_oxygens_on_Hf": 0.86}, "Rb": {"effective_coordination_number": 5.07, "oxygen_bond_angstrom": 2.919, "share_of_its_oxygens_on_Si": 0.56, "share_of_its_oxygens_on_Hf": 0.52}}, "Si_O_Si_bridges": 45, "oxygens_on_one_Si": 6, "O_O_bonds": 0}, "structure_from_the_learned_potentials": {"cell_angstrom": [10.5, 10.5, 29.0], "elements": "Si Si O O Si O Si O Si Si O O O O O O Si O O Si O O Si O O O O O Si O O O O Si O O Si Si O O Si O Si Si O O Si Si O O O O O O Si O O O O O O O Si O O Si O Si Si O O Si O O O Hf Hf O Hf Hf O Hf Hf O O O O O O Hf O O O O O O O O O Hf Hf O O O Hf Hf O O O Hf O O O O Hf O Hf O O Hf Hf O Hf Hf Hf Hf O O O O O Hf O Hf O O O O O Hf O O O Hf Rb O O Ga O O Rb Rb Rb O Rb Ga Rb O", "tags": "10101111000111100010000110110000000110011110001110101001110001100001000111221222111212212211122122212112111212222121112212112121112222112121112211111111111111", "positions_angstrom": [[1.437, 3.183, 15.225], [3.743, 7.962, 6.051], [7.76, 8.707, 12.248], [6.683, 7.696, 7.946], [8.951, 7.562, 12.154], [1.255, 7.785, 9.422], [7.285, 10.079, 11.567], [2.782, 5.684, 9.161], [7.82, 4.75, 7.104], [2.595, 2.684, 7.381], [5.491, 1.182, 6.218], [3.474, 0.424, 12.89], [6.86, 4.086, 11.19], [6.166, 0.341, 12.5], [6.528, 9.891, 10.118], [7.615, 5.301, 8.623], [2.109, 6.927, 8.361], [10.08, 1.79, 8.217], [6.303, 6.665, 10.417], [6.416, 6.373, 8.831], [4.412, 10.348, 8.18], [3.906, 3.559, 7.7], [4.159, 0.345, 6.643], [8.63, 0.521, 11.541], [5.31, 5.322, 12.452], [9.396, 4.462, 6.941], [4.907, 2.636, 12.482], [4.475, 0.907, 10.545], [6.806, 7.455, 6.335], [1.114, 6.364, 7.229], [6.284, 1.548, 8.714], [2.072, 2.208, 8.817], [2.573, 7.153, 5.199], [4.028, 4.717, 8.821], [5.128, 5.672, 8.168], [0.298, 4.198, 9.41], [10.223, 8.34, 9.449], [6.64, 1.864, 7.149], [7.368, 5.939, 6.079], [2.429, 4.39, 15.844], [1.912, 0.766, 13.398], [0.094, 3.821, 14.711], [10.227, 0.496, 11.129], [9.496, 8.738, 6.406], [3.752, 9.564, 5.751], [1.523, 3.654, 6.707], [4.75, 1.042, 12.12], [0.516, 2.678, 9.237], [4.361, 4.013, 10.253], [0.493, 5.216, 5.011], [8.042, 6.164, 12.408], [6.892, 3.44, 6.872], [1.991, 2.322, 13.84], [9.544, 8.254, 7.968], [1.056, 6.641, 5.637], [9.357, 7.515, 10.546], [10.381, 9.861, 10.004], [0.179, 1.96, 10.692], [3.296, 7.754, 7.616], [2.926, 1.389, 6.49], [8.011, 1.134, 6.751], [0.697, 0.28, 12.432], [5.26, 3.9, 11.562], [10.473, 7.84, 5.454], [5.292, 7.533, 5.719], [9.605, 1.288, 6.723], [10.063, 10.273, 6.341], [5.421, 0.351, 9.352], [0.107, 3.94, 6.003], [7.954, 8.522, 5.864], [10.096, 2.412, 5.615], [6.74, 5.689, 11.635], [3.507, 1.896, 19.131], [7.946, 7.223, 19.103], [1.866, 3.992, 22.172], [8.586, 0.491, 23.554], [9.91, 0.607, 19.903], [4.584, 7.497, 21.978], [3.339, 0.493, 23.563], [6.0, 2.242, 22.453], [3.367, 9.436, 19.899], [3.698, 10.168, 15.473], [1.626, 2.421, 18.359], [9.837, 3.995, 21.967], [0.176, 3.726, 18.122], [9.836, 0.494, 21.971], [4.635, 2.246, 23.93], [5.882, 9.188, 20.328], [4.585, 0.497, 21.975], [0.753, 5.743, 22.453], [1.601, 2.046, 16.386], [6.935, 9.159, 16.539], [0.859, 0.435, 18.44], [9.834, 7.494, 21.968], [1.865, 7.495, 22.173], [4.976, 4.556, 17.949], [9.883, 2.246, 23.927], [7.443, 9.244, 23.977], [7.443, 5.739, 23.982], [7.034, 9.066, 18.556], [6.0, 9.243, 22.455], [4.897, 1.149, 15.763], [8.673, 2.056, 19.774], [2.192, 2.243, 23.989], [9.833, 7.534, 19.754], [1.809, 9.071, 18.576], [3.067, 9.498, 17.15], [2.194, 9.244, 23.988], [0.58, 9.135, 20.376], [3.338, 7.493, 23.565], [7.115, 0.493, 22.162], [4.585, 4.0, 21.978], [1.865, 0.493, 22.175], [2.853, 7.046, 18.75], [0.752, 2.243, 22.457], [5.696, 2.29, 20.377], [6.684, 5.786, 18.285], [5.505, 7.642, 18.234], [9.884, 9.239, 23.928], [8.589, 7.49, 23.554], [9.614, 3.852, 19.745], [7.442, 2.241, 23.976], [4.764, 0.543, 19.813], [4.374, 7.643, 19.892], [0.751, 9.242, 22.456], [3.187, 5.484, 17.355], [7.115, 3.993, 22.163], [7.874, 1.501, 15.728], [0.709, 2.284, 20.327], [2.665, 4.226, 19.004], [7.112, 7.491, 22.17], [3.338, 3.993, 23.564], [9.884, 5.74, 23.925], [8.588, 3.99, 23.552], [0.062, 5.749, 20.276], [0.318, 7.831, 18.051], [4.635, 5.744, 23.939], [6.046, 0.368, 18.292], [2.192, 5.744, 23.984], [4.44, 3.794, 19.802], [5.426, 5.727, 20.218], [8.045, 4.548, 18.778], [4.637, 9.246, 23.934], [5.998, 5.741, 22.461], [0.556, 4.843, 11.886], [4.154, 6.529, 16.079], [8.808, 9.601, 19.196], [6.543, 0.617, 16.391], [6.898, 6.272, 16.373], [1.862, 10.216, 14.611], [5.51, 3.82, 15.219], [9.674, 5.95, 16.004], [8.509, 2.657, 13.485], [10.152, 7.565, 13.149], [9.844, 10.119, 15.848], [5.663, 7.655, 16.049], [2.574, 7.349, 13.634], [4.822, 8.743, 14.801]]}, "structure_after_r2SCAN": {"cell_angstrom": [10.5, 10.5, 29.0], "elements": "Si Si O O Si O Si O Si Si O O O O O O Si O O Si O O Si O O O O O Si O O O O Si O O Si Si O O Si O Si Si O O Si Si O O O O O O Si O O O O O O O Si O O Si O Si Si O O Si O O O Hf Hf O Hf Hf O Hf Hf O O O O O O Hf O O O O O O O O O Hf Hf O O O Hf Hf O O O Hf O O O O Hf O Hf O O Hf Hf O Hf Hf Hf Hf O O O O O Hf O Hf O O O O O Hf O O O Hf Rb O O Ga O O Rb Rb Rb O Rb Ga Rb O", "tags": "10101111000111100010000110110000000110011110001110101001110001100001000111221222111212212211122122212112111212222121112212112121112222112121112211111111111111", "positions_angstrom": [[0.613, 2.026, 15.671], [3.743, 7.962, 6.051], [7.69, 8.712, 12.176], [6.683, 7.696, 7.946], [8.82, 7.498, 12.09], [1.21, 7.753, 9.434], [7.186, 10.092, 11.549], [2.787, 5.694, 9.162], [7.82, 4.75, 7.104], [2.595, 2.684, 7.381], [5.491, 1.182, 6.218], [3.234, 0.394, 12.714], [6.75, 4.055, 11.285], [5.978, 0.265, 12.473], [6.47, 9.885, 10.095], [7.615, 5.301, 8.623], [2.109, 6.927, 8.361], [10.08, 1.79, 8.217], [6.225, 6.636, 10.415], [6.416, 6.373, 8.831], [4.412, 10.348, 8.18], [3.906, 3.559, 7.7], [4.159, 0.345, 6.643], [8.499, 0.582, 11.597], [5.102, 5.311, 12.421], [9.396, 4.462, 6.941], [4.73, 2.577, 12.508], [4.413, 0.935, 10.481], [6.806, 7.455, 6.335], [1.114, 6.364, 7.229], [6.284, 1.548, 8.714], [2.072, 2.208, 8.817], [2.573, 7.153, 5.199], [4.028, 4.717, 8.821], [5.128, 5.672, 8.168], [0.255, 4.081, 9.648], [10.144, 8.237, 9.473], [6.64, 1.864, 7.149], [7.368, 5.939, 6.079], [1.215, 3.359, 16.441], [1.787, 0.298, 13.492], [-0.793, 2.322, 15.015], [10.106, 0.376, 11.221], [9.496, 8.738, 6.406], [3.752, 9.564, 5.751], [1.523, 3.654, 6.707], [4.559, 0.99, 12.065], [0.527, 2.596, 9.311], [4.33, 3.958, 10.229], [0.493, 5.216, 5.011], [7.835, 6.189, 12.469], [6.892, 3.44, 6.872], [1.716, 1.638, 14.4], [9.544, 8.254, 7.968], [1.056, 6.641, 5.637], [9.226, 7.353, 10.484], [10.169, 9.718, 10.112], [0.242, 1.724, 10.69], [3.296, 7.754, 7.616], [2.926, 1.389, 6.49], [8.011, 1.134, 6.751], [0.508, 0.052, 12.533], [5.138, 3.855, 11.598], [10.473, 7.84, 5.454], [5.292, 7.533, 5.719], [9.605, 1.288, 6.723], [10.063, 10.273, 6.341], [5.399, 0.37, 9.339], [0.107, 3.94, 6.003], [7.954, 8.522, 5.864], [10.096, 2.412, 5.615], [6.563, 5.672, 11.675], [2.502, 0.543, 19.56], [6.992, 5.805, 19.473], [0.814, 2.638, 22.624], [7.534, -0.863, 24.005], [8.88, -0.746, 20.34], [3.532, 6.142, 22.43], [2.287, -0.861, 24.015], [4.948, 0.888, 22.905], [2.388, 8.141, 20.171], [2.976, 8.858, 15.894], [0.629, 1.073, 18.778], [8.785, 2.641, 22.419], [-0.864, 2.319, 18.55], [8.784, -0.86, 22.423], [3.583, 0.892, 24.381], [4.845, 7.822, 20.791], [3.533, -0.857, 22.427], [-0.299, 4.389, 22.905], [0.84, 0.827, 16.763], [5.966, 7.68, 17.039], [-0.199, -0.872, 18.83], [8.782, 6.14, 22.42], [0.813, 6.141, 22.625], [3.963, 3.187, 18.409], [8.831, 0.892, 24.379], [6.391, 7.89, 24.429], [6.391, 4.385, 24.434], [6.051, 7.627, 19.06], [4.948, 7.889, 22.907], [4.266, -0.227, 16.2], [7.651, 0.701, 20.254], [1.141, 0.889, 24.44], [8.826, 6.208, 20.221], [0.773, 7.774, 18.933], [1.737, 8.214, 17.273], [1.142, 7.89, 24.44], [-0.373, 7.801, 20.804], [2.286, 6.139, 24.017], [6.063, -0.861, 22.614], [3.533, 2.646, 22.43], [0.813, -0.861, 22.627], [1.824, 5.787, 19.192], [-0.3, 0.889, 22.909], [4.676, 0.949, 20.829], [5.674, 4.378, 18.707], [4.518, 6.236, 18.742], [8.832, 7.885, 24.38], [7.537, 6.135, 24.006], [8.6, 2.48, 20.202], [6.39, 0.886, 24.428], [3.792, -0.79, 20.241], [3.361, 6.324, 20.357], [-0.3, 7.888, 22.908], [2.222, 4.268, 17.886], [6.063, 2.639, 22.615], [7.384, -0.179, 16.565], [-0.301, 0.928, 20.773], [1.648, 2.896, 19.454], [6.06, 6.137, 22.621], [2.286, 2.639, 24.016], [8.832, 4.386, 24.376], [7.536, 2.636, 24.004], [-0.966, 4.394, 20.724], [-0.723, 6.51, 18.505], [3.583, 4.39, 24.391], [5.083, -1.044, 18.757], [1.14, 4.39, 24.436], [3.406, 2.444, 20.258], [4.389, 4.372, 20.68], [7.046, 3.154, 19.194], [3.585, 7.892, 24.386], [4.946, 4.387, 22.912], [-0.799, 3.941, 12.149], [3.261, 5.194, 16.58], [7.704, 8.17, 19.993], [5.833, -0.837, 16.936], [5.952, 4.807, 16.789], [1.842, 9.455, 14.354], [4.058, 2.602, 15.525], [8.832, 4.348, 16.821], [7.313, 1.545, 14.675], [10.032, 7.526, 13.058], [9.562, 8.986, 15.686], [4.785, 6.251, 16.426], [2.24, 7.066, 12.578], [3.981, 7.383, 15.182]]}, "run_times": ["melt and quench of 2 cells with the learned potential PET-MAD, 64 runs (158 atoms): 2,617 to 5,335 s each on 4 vCPUs (AMD EPYC, Intel Xeon).", "r²SCAN relaxation, 125 runs (158 atoms): 124 to 1,173 s each on 16 vCPUs (AMD EPYC, Intel Xeon).", "HSE06 single point, 4 runs (158 atoms): 615 to 832 s each on 16 vCPUs (Intel Xeon)."]}